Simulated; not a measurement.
{"property": "core-level binding energies and their shifts (XPS)", "surface": "Si₀.₅Ge₀.₅(100)-(2×1), with one H on each dimer atom", "species": "AlMe2(OiPr) (isopropoxodimethylaluminium), after a reaction on the surface. Its O is bonded to 1 Si of the surface; its Al is bonded to 1 Ge of the surface. It has gone into one of the slab's bonds. Within the slab 1 Ge–Si bond opened.", "structure_from": "r²SCAN+rVV10 in our DFT code relaxed it, after a search with a learned potential. That search was for the whole adsorbate and met this product on the way, so other products may lie lower, and the barrier to it wasn't calculated. In that functional it lies at -1.21 eV from the clean slab and the free adsorbate.", "series": ["Core levels of the products of the adsorption of compounds of Al on Si₀.₅Ge₀.₅(100)-(2×1), with one H on each dimer atom, changing the ligands", "Core levels of the products of the adsorption of AlMe2(OiPr) on H-ended (100) faces, changing the semiconductor", "Core levels of the products of the adsorption of AlMe2(OiPr) on Si₀.₅Ge₀.₅(100), changing how the surface is ended"], "slab": "The slab was cut from the bulk crystal, with 7 atomic layers and an H-capped back. The lowest 2 layers and their H are held. Here its cell has 28 Si, 28 Ge, 37 H, Al, 5 C and O in all, on 1.22 nm², which makes 0.82 of the added species per nm². The alloy is one random arrangement, with each layer half Ge and every dimer Si–Ge, whereas Ge gathers at a real face.", "definition": "A binding energy is the energy that takes one electron out of that atom's core shell, with the other electrons relaxed and the nuclei held, as in the main line of an X-ray photoelectron spectrum (XPS). It counts from the clean face's vacuum level, with the substrate's own lines held where they are on the clean face, as spectra are aligned in practice. A measured spectrum counts from the sample's Fermi level, and so lies several eV lower, so it's the distances between the lines here, the substrate's included, that compare with one. A shift is this line less the other, so that a positive one is a higher binding energy. Its initial-state part is the change in the depth of the shell's Kohn–Sham level without a hole, and its final-state part is the rest, which is negative where the hole is better screened. Satellites, multiplets and vibrations are left out.", "method": "Plane-wave PAW DFT in VASP 6.6.1, in r²SCAN, HSE06 and PBEsol, all on that one structure, with a cutoff of 450 eV, real-space projectors, Gaussian smearing of 0.05 eV, a shifted 2×2 mesh, and the Coulomb kernel cut off across the vacuum. The PAW files are Si_GW, Ge_d, H, Al_GW, C and O. Each energy is the difference of two self-consistent total energies, with and without the hole (ΔSCF). The hole is spherical and has no spin, and the rest of the core is frozen. The runs have no spin. The electron leaves the slab. Our own classical correction turns the thin slab, with a hole in every cell, into a thick solid with one hole. It treats the hole as a charge in a layered dielectric (after Komsa and Pasquarello, Phys. Rev. Lett. 110, 095505, 2013), whose permittivity is the slab's own answer to a field in r²SCAN. With a hole the bands' fillings are held, with few or no empty bands, so VASP's warnings of too few bands and of their order are expected. The energy is minimised until a step gains under 3 meV, or for at most 16 steps (twice, if those still gain over 30), in PBEsol from the ground state's orbitals, and then in each other functional from the last one's. That aims at the state which grows out of the ground state, though where the hole pulls an empty level down, electrons can drift into it. Ge's 3d shell is in the valence, so a hole in its 3p shell stands in for one in 3d. HSE06 took one point of that mesh, plus r²SCAN's change from there to the whole mesh. Charges are Bader's, from critic2, and count the hole's own. They're only a rough guide to a shift, since a hole makes its atom's basin swell, and the border between two atoms of one element moves easily. So a species' gain of Bader electrons overstates what the hole draws from the slab, most of all where its atom is bonded to the surface. A bond here is a distance within about 0.4 Å of the sum of two covalent radii. For H that is 0.3 Å, so a line's fragment may be named without an H that bridges to the surface.", "scale": "The calculation gives only differences, so each functional is made to match one measured line of each element, which no shift depends on: Al 2p3/2 at 72.7 eV from the Fermi level in aluminium (as given by Preobrajenski et al., 2021), with HSE06 made to match r²SCAN on AlCl3 gas instead; O 1s at 539.9 eV in H2O gas (as given by Ozaki et al., 2016); C 1s at 290.84 eV in CH4 gas (as given by Wang and Chong, 2025); Si 2p3/2 at 107.1 eV in SiH4 gas (our estimate from the 107.3 eV that Ozaki et al., 2016 give for Si 2p, which we take for the doublet's centre); Ge 3d5/2 at 36.85 eV in GeH4 gas (our estimate from the unresolved doublet's 36.9 eV in Perry and Jolly, 1973, on a later calibration). ", "known_errors": "Our lab check was on bare and ended faces of Si, Ge, diamond and SiC, small organic molecules on Si and Ge, and bare III–V faces. r²SCAN missed 31 measured shifts between two lines of one element in one sample by 0.12 eV on average, or 25% of their mean size (HSE06 by 0.12 eV and PBEsol by 0.14 eV), and by 0.6 at most, and had the right sign in 24 of the 25 of 0.2 eV or more. It missed 6 distances between lines of unlike elements by 0.17 eV on average, or 0.06% (HSE06 by 0.16 eV and PBEsol by 0.24 eV), and by 0.3 at most. In a change of those from one species or surface to another it missed by 0.23 eV, or 25% of the changes' mean size. That met our own marks. It had no case like this one, with such a species on this sort of substrate, so these values' errors may be larger. The scale of Al is set in a metallic crystal, and carries over to other materials less well. On such scales r²SCAN's binding energies of gases were off from measurements by -0.1 to +0.1 eV for Sn, -1.2 to -0.3 eV for Ti, -1.1 to -0.3 eV for Cr, +0.3 to +0.4 eV for Fe and +0.2 to +0.9 eV for Co (at most 0.3%), and no other element was tested. A distance between such a line and another element's has that error too, and shifts between like compounds should be surer. On the molecules by which we chose the PAW files, r²SCAN's shifts differed on average from those of all-electron PySCF, whose whole core relaxes, by 0.15 eV for Al (6%; 6 molecules; 0.09 eV in the final-state part alone), 0.03 eV for O (2%; 8 molecules; 0.05 eV in the final-state part alone), 0.05 eV for C (1%; 10 molecules; 0.03 eV in the final-state part alone), 0.18 eV for Si (7%; 6 molecules; 0.11 eV in the final-state part alone) and 0.04 eV for Ge (1%; 5 molecules; 0.10 eV in the final-state part alone). In tests on a few insulators and semiconductors, a line moved by 0.03 eV on average and 0.16 at most with the holes twice as far apart, at the same coverage (21 holes, in PBEsol); by 0.03 eV on average and 0.10 at most with a thicker slab (9 holes, in PBEsol); by 0.01 eV on average and 0.08 at most with a finer k-mesh (15 holes, in PBEsol); by 0.03 eV on average and 0.13 at most with a cutoff of 600 eV and exact projectors (9 holes, in r²SCAN). Between our thin slabs of one compound, the distance of the substrate's own lines from each other varies by up to about 0.4 eV (0.7 in SrTiO₃). No shift of a surface species from a free molecule was checked against measurements, and such a one also has the error of the face's vacuum level. The lines are for this coverage, and include the field of the species in the other cells. In three PBEsol tests outside metals, a quarter of the coverage moved a line by 0.14 to 0.37 eV, or 14 to 27% of the species' change to the vacuum level. A line also depends on its structure: bonds 0.02 Å shorter moved one molecule's Hf 4f by 0.22 eV.", "substrate": {"about": "Its own lines are of a hole on one atom near the clean slab's middle, which is only 4 Å under its outermost atoms, moved by their initial-state shifts to the mean of that element's atoms there.", "binding_energy_eV": {"Si 2p3/2": {"r²SCAN": 103.95, "HSE06": 104.0, "PBEsol": 104.08}, "Ge 3d5/2": {"r²SCAN": 33.63, "HSE06": 33.68, "PBEsol": 33.69}}, "standard_deviation_of_those_atoms'_levels_in_r²SCAN_eV": {"Si": 0.18, "Ge": 0.12}, "electronic_permittivity_in_the_slab's_middle_in_r²SCAN": 12.3, "change_of_the_vacuum_level_from_the_clean_face's_in_r²SCAN_eV": -0.35}, "lines": [{"line": "Al 2p3/2", "atom": "Al1", "which_is": "Al in C5H13AlO, bonded to O and 2 C, and to Ge of the surface", "atoms_like_it_with_itself": 1, "bond_lengths_ang": {"O": [1.92], "C": [1.97, 1.97], "surface Ge": [2.52]}, "height_over_the_clean_face's_outermost_heavy_atom_ang": 2.2, "binding_energy_eV": {"r²SCAN": 77.53, "HSE06": 77.44, "PBEsol": 77.45}, "shifts": [{"from": "free AlMe2(OiPr)'s Al bonded to O and 2 C", "eV": {"r²SCAN": -1.91, "HSE06": -1.99, "PBEsol": -1.93}, "initial-state_part_in_r²SCAN_eV": 0.26, "final-state_part_in_r²SCAN_eV": -2.17}], "in_r²SCAN": {"bader_charge_without_and_with_the_hole_e": [2.24, 1.88], "species'_gain_of_bader_electrons_with_the_hole": 0.81, "correction_for_the_hole's_images_already_included_eV": 2.78}}, {"line": "O 1s", "atom": "O2", "which_is": "O in C5H13AlO, bonded to C and Al, and to Si of the surface", "atoms_like_it_with_itself": 1, "bond_lengths_ang": {"C": [1.5], "Al": [1.92], "surface Si": [1.72]}, "height_over_the_clean_face's_outermost_heavy_atom_ang": 1.6, "binding_energy_eV": {"r²SCAN": 537.69, "HSE06": 537.64, "PBEsol": 537.68}, "shifts": [{"from": "free AlMe2(OiPr)'s O bonded to C and Al", "eV": {"r²SCAN": 0.89, "HSE06": 0.89, "PBEsol": 0.76}, "initial-state_part_in_r²SCAN_eV": 2.81, "final-state_part_in_r²SCAN_eV": -1.92}], "in_r²SCAN": {"bader_charge_without_and_with_the_hole_e": [-1.46, -0.88], "species'_gain_of_bader_electrons_with_the_hole": 0.22, "correction_for_the_hole's_images_already_included_eV": 2.72}}, {"line": "C 1s", "atom": "C3", "which_is": "C in C5H13AlO, bonded to H, O and 2 C", "atoms_like_it_with_itself": 1, "bond_lengths_ang": {"H": [1.09], "O": [1.5], "C": [1.51, 1.51]}, "height_over_the_clean_face's_outermost_heavy_atom_ang": 2.7, "doubt": "Its energy was slow to settle, probably as electrons drifted into a level that the hole pulls down. So every functional's value may include some or all of that transfer, and a measured line may be split, or lie higher. ", "binding_energy_eV": {"r²SCAN": 291.83, "HSE06": 291.91, "PBEsol": 291.75}, "shifts": [{"from": "free AlMe2(OiPr)'s C bonded to H, O and 2 C", "eV": {"r²SCAN": -0.07, "HSE06": -0.03, "PBEsol": -0.19}, "initial-state_part_in_r²SCAN_eV": 1.56, "final-state_part_in_r²SCAN_eV": -1.63}], "in_r²SCAN": {"bader_charge_without_and_with_the_hole_e": [0.4, -0.63], "species'_gain_of_bader_electrons_with_the_hole": 0.22, "correction_for_the_hole's_images_already_included_eV": 2.86}}, {"line": "C 1s", "atom": "C4", "which_is": "C in C5H13AlO, bonded to 3 H and Al", "atoms_like_it_with_itself": 2, "bond_lengths_ang": {"H": [1.09, 1.09, 1.1], "Al": [1.97]}, "height_over_the_clean_face's_outermost_heavy_atom_ang": 3.2, "binding_energy_eV": {"r²SCAN": 287.97, "HSE06": 287.96, "PBEsol": 288.03}, "shifts": [{"from": "free AlMe2(OiPr)'s C bonded to 3 H and Al", "eV": {"r²SCAN": -1.61, "HSE06": -1.65, "PBEsol": -1.65}, "initial-state_part_in_r²SCAN_eV": -0.03, "final-state_part_in_r²SCAN_eV": -1.58}], "in_r²SCAN": {"bader_charge_without_and_with_the_hole_e": [-0.7, -1.34], "species'_gain_of_bader_electrons_with_the_hole": 0.17, "correction_for_the_hole's_images_already_included_eV": 2.99}}, {"line": "C 1s", "atom": "C5", "which_is": "C in C5H13AlO, bonded to 3 H and C", "atoms_like_it_with_itself": 2, "bond_lengths_ang": {"H": [1.09, 1.09, 1.09], "C": [1.51]}, "height_over_the_clean_face's_outermost_heavy_atom_ang": 2.8, "binding_energy_eV": {"r²SCAN": 289.94, "HSE06": 289.92, "PBEsol": 289.86}, "shifts": [{"from": "free AlMe2(OiPr)'s C bonded to 3 H and C", "eV": {"r²SCAN": -0.36, "HSE06": -0.38, "PBEsol": -0.46}, "initial-state_part_in_r²SCAN_eV": 1.08, "final-state_part_in_r²SCAN_eV": -1.44}], "in_r²SCAN": {"bader_charge_without_and_with_the_hole_e": [-0.02, -1.12], "species'_gain_of_bader_electrons_with_the_hole": 0.12, "correction_for_the_hole's_images_already_included_eV": 2.93}}, {"line": "Si 2p3/2", "atom": "Si6", "which_is": "surface Si bonded to H, Si and Ge, and to O of the species", "atoms_like_it_with_itself": 1, "bond_lengths_ang": {"H": [1.49], "Si": [2.35], "Ge": [2.38], "species O": [1.72]}, "height_over_the_clean_face's_outermost_heavy_atom_ang": 0.0, "binding_energy_eV": {"r²SCAN": 105.3, "HSE06": 105.36, "PBEsol": 105.25}, "shifts": [{"from": "the substrate's own line", "eV": {"r²SCAN": 1.34, "HSE06": 1.36, "PBEsol": 1.17}, "initial-state_part_in_r²SCAN_eV": 0.81, "final-state_part_in_r²SCAN_eV": 0.53}], "in_r²SCAN": {"bader_charge_without_and_with_the_hole_e": [1.38, 0.63], "correction_for_the_hole's_images_already_included_eV": 2.44}}, {"line": "Ge 3d5/2", "atom": "Ge7", "which_is": "surface Ge bonded to H and 2 Ge, and to Al of the species", "atoms_like_it_with_itself": 1, "bond_lengths_ang": {"H": [1.55], "Ge": [2.44, 2.44], "species Al": [2.52]}, "height_over_the_clean_face's_outermost_heavy_atom_ang": 0.2, "binding_energy_eV": {"r²SCAN": 33.37, "HSE06": 33.42, "PBEsol": 33.43}, "shifts": [{"from": "the substrate's own line", "eV": {"r²SCAN": -0.26, "HSE06": -0.27, "PBEsol": -0.25}, "initial-state_part_in_r²SCAN_eV": -0.51, "final-state_part_in_r²SCAN_eV": 0.25}], "in_r²SCAN": {"bader_charge_without_and_with_the_hole_e": [-0.18, -0.29], "correction_for_the_hole's_images_already_included_eV": 2.46}}], "agreement_of_the_functionals": {"shifts_whose_sign_they_agree_on": 6, "shifts_whose_sign_they_disagree_on": 0, "other_shifts_within_0.1_eV_of_zero_in_one_or_more": 1, "their_mean_span": "0.10 eV, or 11% of the shifts' mean size"}, "clean_face's_top_atoms'_binding_energies_in_r²SCAN_eV": ["Ge bonded to H, 2 Ge and Si, 0.0 Å deep: 33.85", "Si bonded to H and 3 Ge, 0.0 Å deep: 104.17", "Ge bonded to H, 2 Si and Ge, 0.0 Å deep: 33.84", "Ge bonded to H and 3 Si, 0.0 Å deep: 33.86", "Si bonded to H, Si and 2 Ge, 0.1 Å deep: 104.14", "Si bonded to H, 2 Si and Ge, 0.1 Å deep: 104.13", "Ge bonded to Si and 3 Ge, 1.2 Å deep: 33.63", "Si bonded to Si and 3 Ge, 1.3 Å deep: 103.95"], "structure": {"about": "In Å, with z along the outward normal. The atoms with lines are numbered, and the rest of the species and the slab's nearest atoms follow.", "cell_ang": [[11.067, 0.0, 0.0], [0.0, 11.067, 0.0], [0.0, 0.0, 24.0]], "atoms": ["Al1 0.00 0.00 0.00", "O2 -1.26 1.30 -0.64", "C3 -1.97 1.93 0.53", "C4 1.29 1.06 1.04", "C5 -1.65 3.40 0.59", "Si6 -1.71 1.72 -2.25", "Ge7 1.10 -1.11 -1.97", "H 0.88 1.38 2.00", "H 1.64 1.95 0.52", "H 2.18 0.46 1.26", "C -1.10 -1.34 0.93", "H -0.51 -2.24 1.13", "H -1.97 -1.66 0.36", "H -1.46 -0.99 1.91", "C -3.44 1.58 0.50", "H -3.90 1.92 1.43", "H -3.57 0.50 0.43", "H -3.96 2.06 -0.33", "H -1.50 1.43 1.39", "H -0.57 3.56 0.62", "H -2.06 3.94 -0.26", "H -2.08 3.82 1.49", "H -2.74 2.77 -2.03", "H 2.11 -2.10 -1.34", "Si -0.08 2.85 -3.52", "Ge -2.89 0.02 -3.43", "Ge -0.19 -2.61 -3.40", "Ge 2.56 0.14 -3.49", "H 1.34 4.14 -0.81", "H -4.27 -1.55 -0.79", "H -4.44 4.52 -0.82", "H 3.83 1.63 -0.85", "H -1.75 -4.03 -0.87", "Ge -3.82 -1.89 -2.22", "Si -2.06 -3.59 -2.27", "Ge 1.75 3.75 -2.24", "Si 3.46 1.99 -2.25", "Ge -4.82 4.85 -2.28"]}, "run_times": ["the ground state of a slab in VASP, in PBEsol and then r²SCAN, with its answer to a field (100 atoms): 733 s on 16 vCPUs (AMD EPYC).", "the ground state of a slab in VASP, in PBEsol and then r²SCAN and then HSE06 (100 atoms): 1,057 s on 16 vCPUs (AMD EPYC).", "a core hole of a slab in VASP, in PBEsol and then r²SCAN, 7 runs (100 atoms): 386 to 686 s each on 16 vCPUs (AMD EPYC, Intel Xeon).", "a core hole of a slab in VASP, in PBEsol and then r²SCAN and then HSE06, 7 runs (100 atoms): 605 to 1,089 s each on 16 vCPUs (AMD EPYC)."]}